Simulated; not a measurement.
{"formula": "RbNaAgF6", "space_group": "C2", "property": "relaxed structure and formation energy", "method": {"name": "r²SCAN", "program": "dft", "known_error": "On oxides and halides in our tests, it missed measured formation enthalpies by 0.07 eV per atom and volumes by 1% on average. Its competing phases and elements may have used any of our builds. Put on one zero, their energies agreed within 0.13 meV per atom in nine of ten, but about one magnetic run in fifty ended in another state."}, "notes": ["A learned potential took the relaxation's first steps, and DFT finished it. No distortion of lower symmetry was looked for, except any that an order of spins or orbitals brings, so the crystal may be unstable against one.", "The hull is built from a list of measured and predicted phases of these elements, in the same method. Most of those were relaxed by a learned potential and then loosely by DFT, which in a few left the potential's cell as it was.", "In our tests the cohesive energies of 22 transition metals missed by 0.4 eV per atom on average, and a compound carries its elements' errors in proportion.", "A label such as F1 counts that element's sites, in the structure's order.", "The formation energy is relative to bcc Rb, bcc Na, fcc Ag and F₂ molecules.", "Our list of phases has no other structure of this formula, so none was compared.", "r²SCAN can choose the wrong magnetic order, or give one to a crystal that really has none."], "caution": "Some of these results are doubtful; see the notes after them.", "values": {"formation_energy_eV_per_atom": -1.95, "energy_above_hull_meV_per_atom": 30, "cohesive_energy_eV_per_atom": 3.06, "band_gap_eV": 0.71, "gap_is_direct": false, "least_direct_gap_eV": 0.73, "density_g_per_cm3": 3.28, "volume_Å3_per_atom": 18.59, "magnetic_order": "ferromagnetic", "kind_of_order_is_decided_in_this_method": false, "net_moment_μB_per_formula_unit": 1.0, "dimensions_of_bonding": 3, "is_polar": true, "nearest_neighbours_Å": {"Ag–F": 1.92, "Na–F": 2.24, "Rb–F": 2.77}, "neighbours": {"Rb": "6 F (2 at 2.77 and 4 at 2.82 Å) [RbF₆ octahedron, angles 80 to 105°]", "Na": "6 F (2 at 2.24 and 4 at 2.32 Å) [NaF₆ octahedron, angles 70 to 103°]", "Ag": "6 F (2 at 1.92, 2 at 1.93 and 2 at 2.10 Å) [AgF₆ octahedron, angles 85 to 92°]", "F1": "1 Ag at 1.92 Å, 1 Na at 2.32 Å and 1 Rb at 2.82 Å", "F2": "1 Ag at 1.93 Å, 1 Na at 2.32 Å and 1 Rb at 2.82 Å", "F3": "1 Ag at 2.10 Å, 1 Na at 2.24 Å and 1 Rb at 2.77 Å"}, "shortest_distances_of_other_pairs_Å": {"Na–Ag": 3.3}, "lowest_mixture_of_other_formulas": [{"formula": "Rb2AgF6", "space_group": "C2/m", "share_of_atoms": 0.333, "formation_energy_eV_per_atom": -2.02, "structure_is_from": "OQMD"}, {"formula": "RbAgF6", "space_group": "R-3", "share_of_atoms": 0.296, "formation_energy_eV_per_atom": -1.517, "structure_is_from": "our own calculations"}, {"formula": "NaAgF4", "space_group": "I4/mcm", "share_of_atoms": 0.222, "formation_energy_eV_per_atom": -1.89, "structure_is_from": "the Materials Project"}, {"formula": "NaF", "space_group": "Fm-3m", "share_of_atoms": 0.148, "formation_energy_eV_per_atom": -2.951, "structure_is_from": "the Materials Project"}], "energy_above_that_mixture_meV_per_atom": 30}, "structure": {"cell": {"a": 5.872, "b": 9.614, "c": 5.929, "beta": 91.28}, "sites": [["Rb", "2a", 0, 0, 0], ["Na", "2b", 0, 0.6758, 0.5], ["Ag", "2b", 0, 0.3322, 0.5], ["F", "4c", 0.1391, 0.4774, 0.6792], ["F", "4c", 0.1545, 0.1926, 0.6795], ["F", "4c", 0.217, 0.821, 0.7092]], "relaxed_in": "r²SCAN", "before_relaxation": {"source": "a calculated one from the Alexandria database", "space_group": "C2", "cell": {"a": 6.002, "b": 9.919, "c": 5.889, "beta": 90.76}, "sites": [["Rb", "2a", 0, 0, 0], ["Na", "2b", 0, 0.6762, 0.5], ["Ag", "2b", 0, 0.3342, 0.5], ["F", "4c", 0.1343, 0.4787, 0.685], ["F", "4c", 0.1524, 0.1958, 0.6849], ["F", "4c", 0.2109, 0.821, 0.7122]]}}, "notes_on_the_results": {"notes": ["The lowest orders that were compared lie within 1 meV per magnetic atom of each other, so in this method the crystal would order only below about 10 K, if at all, unless other pairs of spins couple more strongly.", "Through its 6 F, Na shares edges with 3 Ag. Through its 6 F, Ag shares edges with 3 Na. That count leaves out Rb.", "The magnetic order is undecided, since the lowest states are too close to rank with confidence.", "The band gap is indirect, from Γ to the zone-boundary point k = (0, 1, 0.5). Both edges of the gap belong to the majority spin. The least direct gap within one spin lies at the zone-boundary point k = (0, 1, 0.5). Here k is in the reciprocal axes of the conventional cell.", "Without a U, the gap in r²SCAN of a compound with moments on an open d shell can be several times too narrow."]}, "run_times": {"relaxation_and_ground_state": ["The learned potential PET-MAD, first guess at the structure, which DFT may not use (9 atoms): 10 s on 4 vCPUs (AMD EPYC).", "r²SCAN single point, 8 runs: from 9 s (9 atoms, 72 k-points, light settings) to 21 s (18 atoms, 36 k-points, spin-polarised, light settings) on 4 vCPUs (Intel Xeon), summing to 2.2 min.", "r²SCAN single point, 8 runs (spin-polarised): from 7 s (18 atoms, 45 k-points, light settings) to 20 s (18 atoms, 120 k-points) on 16 vCPUs (Intel Xeon), summing to 1.7 min.", "r²SCAN relaxation (9 atoms, 5×5×5 k-mesh, spin-polarised, 7 steps): 17 s on 16 vCPUs (Intel Xeon).", "r²SCAN single point with band energies, 2 runs (9 atoms, 240 k-points, spin-polarised): 14 s (bands at 21 k-points) and 32 s (bands at 213 k-points) on 16 vCPUs (Intel Xeon).", "Together these used 53 vCPU-minutes."]}}